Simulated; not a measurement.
{"title": "Diffusion of Be through ZrSi₂, by Si vacancies", "series": ["Be in silicides, on a non-metal's site", "Guests in ZrSi₂, on the Si site"], "method": "Plane-wave PAW DFT in our DFT code, in a neutral periodic cell of the ideal crystal, of fixed size, at 0 K, with no zero-point energy or spin–orbit coupling. The learned potential PET-MAD-S 1.6 proposed starting structures, and gives none of the values. r²SCAN relaxed them with quicker settings: a 2×2×2 k-mesh, a smearing of 0.2 eV, coarser grids, larger cores for a host's late metals, and plane waves that fade out around 390 eV. r²SCAN's energies are single points at those structures, on a 5×5×5 mesh (interpolated from a coarser one) with that cutoff at 390 eV and a search for lower electronic and magnetic states, and are extrapolated from a smearing of 0.1 eV to none. PBEsol, RPBE and optB86b-vdW gave single points on the coarse mesh, with spin only where r²SCAN has moments and with those structures stretched to each one's own lattice, and take r²SCAN's correction for the mesh.", "search": "The potential found 51 forms and tried 139 paths between them. r²SCAN then made 33 relaxations, screened the saddles that could matter by single points, and made 24 climbing-image elastic bands, from bent starts. No saddle's vibrations were calculated. The search allows one vacancy, within 5.1 Å of the guest, and at most one host atom on a wrong site, so it leaves out clusters of vacancies. This is diffusion through the perfect lattice, while in a real film grain boundaries are often much faster.", "definitions": "The migration barrier is the highest saddle of the lowest path found on which the guest can travel without end, over the defect's lowest form. The pair has to travel as a whole, so the vacancy must also get round the guest, or leave it and come back. A binding energy is positive where the two attract. The activation energies are the highest saddle over the lone guest on its site, with and without the cost of making the vacancy, and hold at low temperature while few guests are paired. But where a vacancy costs less than the binding energy, most guests on these sites are paired in equilibrium, so the one with equilibrium vacancies counts from the pair, and equals the migration barrier. Clusters aren't allowed for. A guest that prefers another sort of site has to pay that difference too. A removed host atom goes to a reservoir at either of two limits. Each is where the host meets that pure element (hexagonal close-packed Zr; diamond-cubic Si) or, if that comes first, where the other element's vacancies cost nothing. Each method has its own limits, which are named as in r²SCAN. These are outer bounds, which ignore antisites, the host's other compounds and any that the guest would form. A relaxation volume is by how much the defect would swell the crystal at a fixed shape (which the bulk modulus also assumes), and directions are on the conventional cell's three axes.", "known_errors": "Against measurements, the main method's activation energies with equilibrium vacancies, taken at a pure element's chemical potential or midway between the two and not at these records' narrower limits, were 51% off on average (2.25 eV, and at worst 101% too high, for Mo in MoSi₂) for 10 cases in TiC, ZrC, NbC, NiAl, MoSi₂, TiSi₂, CoSi₂ and TiN, and 9 were too high. That misses our mark for the values. The other functionals erred alike. The cell's size and the search's limits explain a part. The rest, which wasn't tested, is probably that real samples are off stoichiometry, and diffuse by clusters of defects or along boundaries. So diffusion in a real film may be many decades faster. The barrier wasn't checked apart from the other terms. In tests, a final mesh 1.6 times as dense moved 9 barriers by 0.01 eV on average (0.4% of their size, and 0.03 eV at most), and 21 vacancies' formation energies by 0.03 eV on average (1.4% of their size, and 0.13 eV at most). Cells of twice the size moved 14 barriers by 0.09 eV on average (3.0% of their size, and 0.39 eV at most), and 12 vacancies' formation energies by 0.07 eV on average (2.3% of their size, and 0.29 eV at most). VASP in our DFT code's place moved 7 barriers by 0.01 eV on average (0.3% of their size, and 0.02 eV at most), and 4 vacancies' formation energies by 0.01 eV on average (0.3% of their size, and 0.02 eV at most). The search can miss a lower path or form. Of 53 routes that a test searched again, twice as hard and with other potentials, 4 ended with a saddle or a resting form over 0.1 eV lower, and 2 with one that much higher, by up to 23% of the barrier. Binding energies are less sure in proportion. The denser mesh moved 7 of them by 0.03 eV on average (9% of their size, and 0.06 eV at most), and the larger cells moved 10 by 0.04 eV (10%, and 0.14 eV at most).", "host": {"name": "ZrSi₂", "structure": "ZrSi₂ type (C49)", "space_group": "Cmcm (63)", "r²SCAN lattice constants, Å": [3.688, 14.868, 3.666], "r²SCAN bulk modulus, GPa": 133, "supercell": "120 sites, at least 13.93 Å from their images", "formation energy, eV per atom": {"r²SCAN": -0.66, "PBEsol": -0.76, "RPBE": -0.63, "optB86b-vdW": -0.67}, "r²SCAN mean Bader charges, e": {"Zr": 1.44, "Si": -0.72}, "r²SCAN chemical potentials, in eV from the pure elements'": {"Zr-rich (where Si vacancies cost nothing)": {"Zr": -0.4, "Si": -0.79}, "Si-rich": {"Zr": -1.99, "Si": 0.0}}}, "values": {"migration barrier, eV": {"r²SCAN": 1.35, "PBEsol": 1.28, "RPBE": 1.23, "optB86b-vdW": 1.26}, "vacancy's formation energy, eV": {"against pure Si": {"r²SCAN": 0.79, "PBEsol": 1.18, "RPBE": 0.83, "optB86b-vdW": 1.02}, "Zr-rich (where Si vacancies cost nothing)": {"r²SCAN": 0.0, "PBEsol": 0.04, "RPBE": 0.0, "optB86b-vdW": 0.02}, "Si-rich": {"r²SCAN": 0.79, "PBEsol": 1.18, "RPBE": 0.83, "optB86b-vdW": 1.02}}, "activation energy with equilibrium vacancies, eV": {"Zr-rich (where Si vacancies cost nothing)": {"r²SCAN": 1.62, "PBEsol": 1.56, "RPBE": 1.46, "optB86b-vdW": 1.51}, "Si-rich": {"r²SCAN": 2.41, "PBEsol": 2.7, "RPBE": 2.29, "optB86b-vdW": 2.51}}, "binding energy of the lowest pair, eV": {"r²SCAN": -0.27, "PBEsol": -0.23, "RPBE": -0.24, "optB86b-vdW": -0.24}, "activation energy at a fixed concentration of vacancies, eV": {"r²SCAN": 1.62, "PBEsol": 1.52, "RPBE": 1.46, "optB86b-vdW": 1.49}, "the path's highest hop that moves the guest": {"in which": "the guest moves 2.01 Å", "its top over the lowest pair, eV": {"r²SCAN": 1.35, "PBEsol": 1.28, "RPBE": 1.23, "optB86b-vdW": 1.26}}, "directions": "That barrier is for travel along [0 0 1] or any equivalent. A vacancy that goes further than 5.1 Å from the guest wasn't tried, and might open more directions at that barrier.", "migration barrier in all three dimensions (an upper bound), eV": {"r²SCAN": 1.7, "PBEsol": 1.66, "RPBE": 1.58, "optB86b-vdW": 1.6}, "agreement": "r²SCAN, PBEsol, RPBE and optB86b-vdW put the migration barrier from 1.23 to 1.35 eV, a spread of 9% of r²SCAN's value."}, "rates": {"about": "Each is log₁₀ of a rate in s⁻¹, as ν exp(−E/kT) with that functional's energy. ν is 10 THz, the frequency in a sine-shaped well of the limiting hop's r²SCAN height, length and mass. That leaves out the entropy and the number of equivalent hops, which can add two or more decades, and an error of 0.1 eV is 0.75 decades at 400 °C.", "one pair's passages over the highest saddle": {"100 °C": {"r²SCAN": -5.3, "PBEsol": -4.3, "RPBE": -3.5, "optB86b-vdW": -4.0}, "400 °C": {"r²SCAN": 2.9, "PBEsol": 3.4, "RPBE": 3.8, "optB86b-vdW": 3.6}, "800 °C": {"r²SCAN": 6.7, "PBEsol": 7.0, "RPBE": 7.3, "optB86b-vdW": 7.1}}}, "the lowest form, in r²SCAN": {"form": "The guest is on a site of Si, 0.11 Å from its centre. Empty site: Si (4.4 Å from the guest).", "guest's nearest atoms' distances, Å": {"Si": [2.2, 2.21], "Zr": [2.74, 2.74, 2.74, 2.75]}, "guest's Bader charge, e": 0.75, "guest's Bader volume, Å³": 7.2, "guest's moment, μB": 0.0, "relaxation volume, Å³": -8.6, "atoms around the guest (x y z from it, Å)": "Si -0.01 1.31 -1.77; Si -0.05 1.30 1.78; Zr 1.83 -0.90 -1.83; Zr -1.87 -0.89 -1.80; Zr 1.83 -0.89 1.84; Zr -1.83 -0.91 1.84; Zr 1.83 2.23 0.01; Zr -1.85 2.23 -0.01"}, "the highest saddle, in r²SCAN": {"on a hop in which": "the guest moves 2.01 Å", "guest's nearest atoms' distances, Å": {"Si": [2.21, 2.21, 2.62, 2.78], "Zr": [2.66, 2.66]}, "guest's Bader charge, e": 1.11, "guest's Bader volume, Å³": 5.6, "guest's moment, μB": 0.0, "relaxation volume, Å³": -3.8, "atoms around the guest (x y z from it, Å)": "Si 1.94 -0.64 0.84; Si -1.94 -0.64 0.84; Si 0.00 2.54 0.63; Zr 1.93 1.54 -0.99; Zr -1.93 1.54 -0.98; Si 0.00 -0.59 2.71; Zr 0.00 -2.75 0.91; Si 1.83 -0.60 -2.79; Si -1.84 -0.60 -2.79"}, "path": {"about": "Energies here are r²SCAN's with the quicker settings, over form A, which is the lowest with the final ones. These hops can be repeated without end, and each round advances the guest by 3.67 Å along [0 0 1] on average.", "forms": {"A": {"energy, eV": 0.0, "form": "The guest is on a site of Si, 0.11 Å from its centre. Empty site: Si (4.4 Å from the guest)."}, "B": {"energy, eV": 0.42, "form": "The guest is on a site of Si, 0.06 Å from its centre. Empty site: Si (3.5 Å from the guest)."}, "C": {"energy, eV": 0.95, "form": "The guest is on a site of Si, 0.11 Å from its centre. Empty or shared sites: Si (3.5 Å from the guest), Si (3.5 Å from the guest). An atom of Si lies off the sites, 2.36 Å from the guest."}, "D": {"energy, eV": 0.48, "form": "The guest is on a site of Si, 0.07 Å from its centre. Empty site: Si (3.5 Å from the guest)."}, "E": {"energy, eV": 0.92, "form": "The guest lies off the sites, 1.96 Å from the nearest. Empty sites: Si (2.0 Å from the guest), Si (3.9 Å from the guest)."}, "F": {"energy, eV": 0.52, "form": "The guest is on a site of Si, 0.01 Å from its centre. Empty site: Si (4.5 Å from the guest)."}}, "hops": [{"from": "B", "to": "C", "in which": "an atom of Si moves 1.69 Å", "top, eV": 1.05}, {"from": "C", "to": "D", "in which": "an atom of Si moves 1.69 Å", "top, eV": 1.07}, {"from": "D", "to": "C", "in which": "an atom of Si moves 1.69 Å", "top, eV": 1.07}, {"from": "C", "to": "B", "in which": "an atom of Si moves 1.69 Å", "top, eV": 1.05}, {"from": "B", "to": "E", "in which": "the guest moves 2.02 Å and an atom of Si moves 1.8 Å", "top, eV": 1.22}, {"from": "E", "to": "F", "in which": "the guest moves 2.01 Å", "top, eV": 1.32}, {"from": "F", "to": "E", "in which": "the guest moves 2.01 Å", "top, eV": 1.32}, {"from": "E", "to": "B", "in which": "the guest moves 2.02 Å and an atom of Si moves 1.8 Å", "top, eV": 1.22}]}, "run_times": ["r²SCAN relaxation of the perfect supercell, in our DFT code (120 atoms): 83 s on 16 vCPUs (AMD EPYC).", "r²SCAN single points at the full cutoff, on the fine mesh with a search for lower electronic states, and on the coarse mesh, in our DFT code, 12 runs (119 to 120 atoms): 26 to 37 s each on one H100.", "single points in PBEsol, RPBE, optB86b-vdW, in our DFT code, 4 runs (119 to 120 atoms): 9 to 38 s each on one H100.", "relaxations of a reference crystal or molecule in each functional, in our DFT code, 8 runs (2 to 8 atoms): 5 to 55 s each on 8 vCPUs (AMD EPYC).", "a search for forms and paths with the learned potential PET-MAD-S 1.6, which only proposes structures (119 atoms): 1,406 s on 8 vCPUs (AMD EPYC).", "a stretch of the search for the lowest path, which is many r²SCAN relaxations and elastic bands, in our DFT code (119 atoms): 444 s on one H100.", "a search for single sites' forms with the learned potential PET-MAD-S 1.6, which only proposes structures, 2 runs (119 to 120 atoms): 165 to 481 s each on 4 vCPUs (AMD EPYC, Intel Xeon).", "r²SCAN relaxations of one site, in our DFT code, 2 runs (119 to 120 atoms): 144 to 427 s each on 8 vCPUs (AMD EPYC, AMD EPYC 9755)."]}